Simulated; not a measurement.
{"formula": "TiSn3O8", "space_group": "Immm", "property": "Bader charges", "method": {"name": "r²SCAN, with Bader's analysis of the density", "program": "our DFT code", "known_error": "In our tests on over 100 crystals, our DFT code's and VASP's mean charges of an element differed by 0.01 e in the median, and by about 0.3 e at most, in perchlorates, where our DFT code's match a calculation with all the electrons."}, "notes": ["A Bader charge is not an oxidation state: in a salt it's usually smaller, and in an alloy it also counts how the atoms share the space.", "Our own script averages the atoms' charges, and gives any maximum of the density on a bond between two like atoms of a non-metal or metalloid to those atoms.", "The values leave out spin–orbit coupling.", "The remaining notes are on the crystal's structure and ground state.", "The gap in r²SCAN is typically 20 to 30% too narrow, by our tests."], "values": {"mean_charges_e": {"Ti": 2.41, "Sn": 2.62, "O": -1.28}, "mean_basin_volumes_Å3": {"Ti": 7.0, "Sn": 9.8, "O": 13.0}}, "structure": {"cell": {"a": 6.291, "b": 6.669, "c": 6.681}, "sites": [["Ti", "2a", 0, 0, 0], ["Sn", "2b", 0, 0.5, 0.5], ["Sn", "4f", 0.2492, 0.5, 0], ["O", "4g", 0, 0.2997, 0], ["O", "4h", 0, 0.1964, 0.5], ["O", "8m", 0.2392, 0, 0.1906]], "relaxed_in": "r²SCAN", "starting_structure": "an ordered model of a disordered alloy, made by putting other elements into a structure from the Materials Project or the Crystallography Open Database and relaxing it with the learned potential PET-OMat"}, "ground_state": {"method": "r²SCAN", "program": "our DFT code", "energy_above_hull_meV_per_atom": 28, "magnetic_order": "none"}, "run_times": {"this_property": ["Our DFT code, r²SCAN single point with Bader charges (12 atoms, 256 k-points): 15 s on 4 vCPUs (AMD EPYC)."]}}